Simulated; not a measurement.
{"formula": "Rh", "space_group": "Fm-3m", "property": "relaxed structure and ground state", "method": {"name": "PBE", "program": "dft", "in_general": "The crystal is relaxed with density functional theory in a plane-wave PAW code, using PBE, a GGA functional, with spin. DFT starts from a learned potential's guess (PET-MAD or PET-OMat) where that lies near the starting structure, and from the starting structure too where the guess goes far. A few collinear magnetic orders are tried wherever a moment survives, and the relaxation keeps the starting symmetry unless such an order lowers it. All this is at 0 K, for perfectly ordered crystals, without zero-point energy, spin–orbit coupling, a Hubbard U or long-range dispersion forces."}, "structure": {"cell": {"a": 3.83}, "sites": [["Rh", "4a", 0, 0, 0]], "relaxed_in": "PBE", "starting_structure": "a measured one from the Crystallography Open Database", "before_relaxation": {"space_group": "Fm-3m", "cell": {"a": 3.803}, "sites": [["Rh", "4a", 0, 0, 0]]}}, "values": {"volume_Å3_per_atom": 14.04, "density_g_per_cm3": 12.17, "formation_energy_eV_per_atom": 0.0, "band_gap_eV": 0.0, "magnetic_order": "none"}, "measured": ["Measured at an unlisted temperature: a = 3.803 Å (Wyckoff, Crystal Structures, volume 1, 1963; COD 9008482). The relaxed volume is 2.1% larger."], "notes_on_the_results": {"notes": ["Relaxed Rh: space group Fm-3m, 1 atom in the primitive cell, 14.04 Å³ per atom, 12.17 g/cm³", "Neighbours: Rh has 12 Rh at 2.71 Å [cuboctahedron].", "Formation energy: 0.000 eV per atom, from fcc Rh (space group Fm-3m).", "Magnetism: no moments. No lower state came from starting with parallel or opposed spins.", "Band gap (PBE): none, so it is a metal. The density of states at the Fermi level, averaged over about 0.1 eV, is 1.35 per eV per atom."]}, "run_times": {"this_calculation": ["PBE single point, 5 runs: from 1 s (1 atom, 9×9×9 k-mesh, spin-polarised) to 4 s (2 atoms, 2,048 k-points, spin-polarised, light settings) on 4 vCPUs, summing to 12 s.", "PBE relaxation, 2 runs (1 atom): 3 s (19×19×19 k-mesh, 5 steps) and 4 s (24×24×24 k-mesh, 4 steps) on 4 vCPUs (AMD EPYC).", "PBE single point with band energies (1 atom, 15×15×15 k-mesh, bands at 413 k-points): 2 s on 4 vCPUs (Intel Xeon).", "Together these used 84 vCPU-seconds."]}}